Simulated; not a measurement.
{"material": "amorphous SiO₂/largely crystalline HfO₂ with an oxide layer of 50% Sn and 50% Zr", "family": "dipole layers between amorphous silica and largely crystalline hafnia", "design": {"dopant": "Zr", "codopant": "Sn", "share": 50}, "added_cations_1e14_per_cm2": {"Sn": 3.63, "Zr": 3.63}, "method": "Learned potentials made this structure. NEP89 quenched the two films, and PET-MAD relaxed them, and then, with every mass set to 25 u, melted the middle of the stack at 5000 K, held it at 3200 K for 4.5 ps, cooled it to 1400 K in 9 ps and then to 100 K, and relaxed it. r²SCAN at 500 eV (PAW, Γ point, dipole correction) then relaxed it for up to 12 steps, towards 0.12 eV/Å. Atoms tagged 0 stayed where the potentials put them, and those tagged 2 moved as one body. The undoped stacks' and crystalline oxides' values were calculated beforehand in the DFT code, with the same PAW files. A threshold shift is the vacuum step of a blank, which is the same stack with a layer of HfO₂, less this stack's.", "check_against_measurements": "This method missed its check: for six elements, differences between mean shifts were 0.32 V off, where 0.25 was allowed and predicting no change gives 0.44. That supports a large change's direction, and not its size. The other quantities are unchecked. No measured shift was compared for Sn. No measured shift was compared for Zr.", "limits": "There is no silicon channel, gate metal or fixed charge, and the layer was put at the interface by hand. The potentials have no explicit long-range electrostatics. PET-MAD's energies favour large dipoles more than r²SCAN's do, so it probably exaggerates differences between layers. The slab's free faces can set its gap. The melt's height is fixed by an assumed volume for each oxide, which the added thickness mostly repeats.", "note": "This is one small glass. Its step scatters from glass to glass by 0.6 to 1.2 V, depending on the layer, so only the mean of many is a prediction. A state's shares are as the DFT code divides it among the atoms, and another division would give other shares.", "zero_of_the_shifts": "The blank only adds HfO₂ to HfO₂, which should shift nothing, yet its vacuum step lies 0.26 ± 0.05 V from that of the stack with no layer, for an unknown cause. So the zero of these shifts is unsure by about that much, and those from the blank were mostly more negative than the measured ones. This layer's mean shift is negative from the blank and positive from the stack with no layer, so the calculation doesn't show which way it moves a threshold.", "threshold_shift_of_all_cells_V": {"mean": -0.092, "standard_error": 0.066, "cells": 121, "mean_from_the_stack_with_no_layer": 0.193}, "r2SCAN": {"vacuum_step_hafnia_less_silica_eV": -2.091, "slab_gap_eV": 3.659, "highest_filled_state_shares": {"Si": 0.01, "O": 0.94, "Hf": 0.0, "Zr": 0.05, "Sn": 0.0}, "lowest_empty_state_shares": {"Si": 0.02, "O": 0.52, "Hf": 0.14, "Zr": 0.12, "Sn": 0.2}, "threshold_shift_V": -0.311, "largest_force_left_eV_per_angstrom": 0.092, "dopants": {"Sn": {"effective_coordination_number": 4.78, "oxygen_bond_angstrom": 2.004, "share_of_its_oxygens_on_Si": 0.32, "share_of_its_oxygens_on_Hf": 0.53}, "Zr": {"effective_coordination_number": 5.23, "oxygen_bond_angstrom": 2.096, "share_of_its_oxygens_on_Si": 0.32, "share_of_its_oxygens_on_Hf": 0.58}}, "Si_O_Si_bridges": 40, "oxygens_on_one_Si": 16, "O_O_bonds": 0}, "structure_from_the_learned_potentials": {"cell_angstrom": [10.5, 10.5, 29.0], "elements": "Si O O O O O Si Si Si O O Si O O O O Si O Si O O Si Si O O O Si O O Si O O Si Si O Si O Si O O Si Si Si O O O O O Si O O O O O O O O O Si O O O Si O Si O Si O O O Si O Hf Hf Hf O O O O O O O O O O O O Hf Hf Hf O O Hf Hf Hf O Hf Hf O Hf Hf O O O O O Hf O O O Hf Hf O Hf O O O Hf O Hf O O O O O O O O Hf O O O O O O Hf Hf Hf O Hf O O O O O O Zr O Zr O O Sn O Zr Sn O O O O Sn O O O Zr Sn O O O", "tags": "111000101110100101011000000101000111100011001001010100101011011010010101222211222112211111121122212121211122111121112212211112222212212122211122111111111111111111111111", "positions_angstrom": [[8.84, 4.231, 10.974], [9.188, 5.086, 9.643], [4.435, 0.25, 9.835], [1.648, 9.165, 5.498], [3.771, 7.743, 5.121], [7.476, 1.032, 5.762], [4.538, 2.592, 13.574], [8.667, 5.42, 8.175], [1.819, 3.849, 12.613], [1.134, 2.629, 11.79], [4.669, 4.494, 10.31], [5.131, 8.196, 5.908], [9.198, 2.641, 10.936], [7.151, 5.95, 8.055], [3.136, 3.356, 7.064], [4.772, 8.693, 12.301], [9.757, 3.975, 6.152], [9.736, 4.912, 12.105], [4.71, 3.02, 7.036], [5.318, 3.467, 12.505], [2.162, 4.383, 9.171], [0.182, 9.459, 6.114], [2.316, 7.725, 5.817], [6.136, 0.165, 7.784], [9.752, 8.157, 5.777], [8.655, 4.036, 7.341], [6.038, 0.501, 6.224], [5.645, 6.801, 13.828], [9.465, 2.635, 5.347], [3.195, 5.19, 10.176], [4.958, 1.707, 6.098], [1.26, 6.576, 5.398], [10.224, 6.617, 5.962], [6.978, 6.53, 14.667], [5.117, 2.994, 15.012], [5.84, 3.561, 10.989], [0.514, 7.721, 12.681], [5.891, 5.716, 7.066], [1.317, 1.88, 8.365], [0.708, 3.971, 6.869], [5.538, 1.231, 9.128], [4.556, 7.987, 13.739], [0.189, 0.71, 8.524], [9.818, 6.382, 7.534], [4.754, 8.968, 15.025], [0.458, 9.828, 7.69], [9.933, 0.17, 5.399], [7.226, 4.365, 11.06], [9.016, 1.282, 6.115], [2.941, 3.102, 13.633], [6.062, 6.858, 5.892], [0.053, 0.594, 10.122], [9.345, 1.273, 7.736], [4.539, 5.926, 7.957], [6.645, 4.566, 19.792], [2.402, 7.455, 7.427], [7.293, 7.839, 15.657], [9.585, 5.311, 5.224], [10.368, 1.615, 11.419], [3.322, 6.822, 9.777], [4.741, 8.423, 7.478], [6.84, 3.35, 17.352], [9.318, 1.844, 16.0], [5.104, 2.772, 8.58], [7.596, 3.874, 15.969], [5.697, 9.625, 5.401], [1.774, 3.389, 7.935], [2.481, 4.961, 11.644], [5.662, 4.224, 6.466], [8.255, 6.42, 13.739], [3.788, 7.325, 8.234], [6.197, 1.994, 10.465], [4.387, 4.496, 23.439], [7.887, 9.748, 23.458], [6.136, 1.831, 22.343], [7.887, 0.716, 22.065], [2.552, 7.24, 20.2], [4.454, 5.886, 19.026], [6.138, 8.454, 23.827], [4.388, 3.243, 21.855], [7.89, 8.497, 21.872], [0.23, 6.742, 15.817], [1.121, 3.963, 17.674], [6.134, 5.643, 23.872], [6.133, 0.397, 23.879], [8.564, 6.685, 17.715], [7.792, 0.837, 19.245], [2.576, 5.748, 18.331], [4.414, 8.059, 19.549], [6.057, 9.254, 16.498], [6.419, 7.398, 20.22], [4.387, 0.715, 22.057], [1.863, 3.4, 15.652], [1.125, 2.852, 19.54], [4.386, 9.75, 23.454], [0.886, 0.717, 22.058], [0.886, 4.497, 23.445], [7.916, 6.148, 19.523], [4.389, 8.495, 21.871], [7.844, 2.87, 19.257], [7.885, 4.495, 23.443], [1.719, 9.374, 15.406], [2.636, 0.4, 23.875], [9.202, 2.326, 17.596], [4.329, 2.716, 18.388], [2.567, 4.342, 19.81], [2.638, 7.086, 22.352], [9.633, 3.204, 23.818], [9.172, 4.516, 19.169], [1.139, 1.169, 18.275], [4.681, 4.013, 19.896], [0.73, 8.256, 19.705], [9.64, 8.456, 23.828], [7.618, 9.443, 19.95], [5.374, 8.143, 17.884], [8.028, 9.194, 17.977], [7.887, 5.971, 22.06], [9.636, 1.834, 22.347], [2.784, 7.824, 17.494], [9.638, 7.087, 22.353], [2.638, 5.644, 23.873], [9.728, 9.741, 20.092], [9.801, 2.085, 20.113], [9.483, 7.202, 20.286], [2.687, 1.803, 20.294], [2.638, 3.204, 23.81], [0.882, 3.244, 21.861], [9.638, 0.399, 23.879], [2.637, 1.833, 22.341], [7.886, 3.244, 21.858], [9.575, 8.813, 14.54], [9.636, 5.644, 23.873], [0.888, 5.968, 22.059], [2.885, 9.681, 19.356], [0.887, 8.494, 21.871], [9.685, 0.438, 18.438], [0.887, 9.75, 23.454], [6.137, 7.086, 22.351], [6.135, 3.202, 23.812], [4.308, 0.797, 19.558], [4.286, 0.192, 17.582], [8.058, 2.493, 15.175], [4.388, 5.969, 22.054], [2.637, 8.456, 23.825], [2.139, 10.156, 12.242], [0.38, 9.176, 17.858], [10.164, 6.208, 13.538], [1.088, 4.566, 13.908], [0.632, 9.567, 13.419], [10.084, 0.633, 12.66], [2.67, 5.34, 16.276], [2.233, 7.324, 15.659], [4.613, 1.05, 13.162], [2.265, 10.254, 17.24], [5.047, 1.965, 16.658], [9.104, 4.53, 15.994], [5.888, 2.129, 20.234], [0.728, 6.497, 18.596], [3.078, 7.299, 13.904], [3.97, 10.369, 11.736], [9.408, 0.234, 16.324], [6.714, 5.109, 15.415], [6.473, 0.66, 16.37], [9.304, 8.464, 16.378], [10.051, 5.336, 17.467], [2.918, 1.806, 16.196], [0.263, 2.3, 15.421], [5.614, 9.842, 19.988]]}, "structure_after_r2SCAN": {"cell_angstrom": [10.5, 10.5, 29.0], "elements": "Si O O O O O Si Si Si O O Si O O O O Si O Si O O Si Si O O O Si O O Si O O Si Si O Si O Si O O Si Si Si O O O O O Si O O O O O O O O O Si O O O Si O Si O Si O O O Si O Hf Hf Hf O O O O O O O O O O O O Hf Hf Hf O O Hf Hf Hf O Hf Hf O Hf Hf O O O O O Hf O O O Hf Hf O Hf O O O Hf O Hf O O O O O O O O Hf O O O O O O Hf Hf Hf O Hf O O O O O O Zr O Zr O O Sn O Zr Sn O O O O Sn O O O Zr Sn O O O", "tags": "111000101110100101011000000101000111100011001001010100101011011010010101222211222112211111121122212121211122111121112212211112222212212122211122111111111111111111111111", "positions_angstrom": [[8.804, 4.196, 10.929], [9.205, 5.077, 9.634], [4.379, 0.256, 9.778], [1.648, 9.165, 5.498], [3.771, 7.743, 5.121], [7.476, 1.032, 5.762], [4.464, 2.609, 13.478], [8.667, 5.42, 8.175], [1.727, 3.881, 12.542], [1.072, 2.623, 11.749], [4.616, 4.48, 10.295], [5.131, 8.196, 5.908], [9.146, 2.603, 10.881], [7.151, 5.95, 8.055], [3.136, 3.356, 7.064], [4.661, 8.672, 12.189], [9.757, 3.975, 6.152], [9.691, 4.835, 12.089], [4.71, 3.02, 7.036], [5.319, 3.463, 12.46], [2.138, 4.407, 9.148], [0.182, 9.459, 6.114], [2.316, 7.725, 5.817], [6.136, 0.165, 7.784], [9.752, 8.157, 5.777], [8.655, 4.036, 7.341], [6.038, 0.501, 6.224], [5.47, 6.726, 13.677], [9.465, 2.635, 5.347], [3.165, 5.211, 10.152], [4.958, 1.707, 6.098], [1.26, 6.576, 5.398], [10.224, 6.617, 5.962], [6.828, 6.46, 14.476], [5.026, 2.981, 14.934], [5.808, 3.542, 10.93], [0.414, 7.666, 12.481], [5.891, 5.716, 7.066], [1.317, 1.88, 8.365], [0.708, 3.971, 6.869], [5.523, 1.219, 9.108], [4.403, 7.929, 13.6], [0.189, 0.71, 8.524], [9.818, 6.382, 7.534], [4.594, 8.893, 14.899], [0.458, 9.828, 7.69], [9.933, 0.17, 5.399], [7.192, 4.347, 10.962], [9.016, 1.282, 6.115], [2.878, 3.137, 13.534], [6.062, 6.858, 5.892], [0.045, 0.568, 10.115], [9.345, 1.273, 7.736], [4.539, 5.926, 7.957], [6.479, 4.469, 19.639], [2.402, 7.455, 7.427], [7.153, 7.773, 15.463], [9.585, 5.311, 5.224], [10.315, 1.594, 11.391], [3.317, 6.841, 9.773], [4.741, 8.423, 7.478], [6.767, 3.308, 17.207], [9.187, 1.75, 15.789], [5.104, 2.772, 8.58], [7.461, 3.802, 15.79], [5.697, 9.625, 5.401], [1.774, 3.389, 7.935], [2.411, 4.989, 11.597], [5.662, 4.224, 6.466], [8.073, 6.344, 13.508], [3.788, 7.325, 8.234], [6.173, 1.956, 10.457], [4.221, 4.389, 23.254], [7.721, 9.642, 23.272], [5.97, 1.725, 22.157], [7.721, 0.61, 21.88], [2.376, 7.128, 20.008], [4.293, 5.794, 18.871], [5.972, 8.347, 23.641], [4.222, 3.136, 21.669], [7.724, 8.391, 21.687], [0.114, 6.646, 15.667], [0.967, 3.864, 17.504], [5.968, 5.536, 23.686], [5.967, 0.29, 23.693], [8.412, 6.596, 17.512], [7.641, 0.743, 19.07], [2.407, 5.651, 18.218], [4.261, 7.954, 19.356], [5.923, 9.174, 16.345], [6.26, 7.304, 20.036], [4.221, 0.609, 21.872], [1.719, 3.329, 15.502], [0.965, 2.72, 19.342], [4.22, 9.643, 23.269], [0.72, 0.61, 21.873], [0.72, 4.39, 23.259], [7.732, 6.048, 19.312], [4.223, 8.389, 21.685], [7.68, 2.773, 19.06], [7.719, 4.389, 23.257], [1.568, 9.267, 15.247], [2.47, 0.293, 23.69], [9.085, 2.213, 17.395], [4.187, 2.617, 18.202], [2.41, 4.22, 19.64], [2.472, 6.979, 22.166], [9.467, 3.097, 23.632], [9.002, 4.422, 18.982], [0.996, 1.039, 18.094], [4.528, 3.903, 19.721], [0.547, 8.157, 19.525], [9.474, 8.349, 23.642], [7.47, 9.35, 19.768], [5.238, 8.033, 17.708], [7.875, 9.115, 17.786], [7.721, 5.864, 21.874], [9.47, 1.728, 22.161], [2.625, 7.792, 17.34], [9.472, 6.98, 22.167], [2.472, 5.538, 23.687], [9.574, 9.648, 19.906], [9.653, 1.983, 19.92], [9.296, 7.107, 20.096], [2.538, 1.7, 20.113], [2.472, 3.098, 23.625], [0.716, 3.137, 21.675], [9.472, 0.292, 23.694], [2.471, 1.726, 22.155], [7.72, 3.137, 21.672], [9.474, 8.589, 14.347], [9.47, 5.538, 23.687], [0.722, 5.862, 21.873], [2.736, 9.582, 19.197], [0.721, 8.388, 21.685], [9.52, 0.338, 18.234], [0.721, 9.644, 23.268], [5.971, 6.98, 22.165], [5.969, 3.095, 23.626], [4.152, 0.685, 19.385], [4.137, 0.064, 17.412], [7.921, 2.418, 14.993], [4.222, 5.862, 21.868], [2.471, 8.35, 23.639], [2.064, 10.136, 12.164], [0.205, 9.065, 17.676], [10.013, 6.244, 13.452], [1.004, 4.579, 13.849], [0.542, 9.486, 13.272], [10.006, 0.614, 12.633], [2.555, 5.278, 16.166], [2.117, 7.206, 15.508], [4.506, 1.058, 13.086], [2.12, 10.092, 17.082], [4.84, 1.832, 16.476], [8.981, 4.458, 15.785], [5.725, 2.028, 20.056], [0.552, 6.405, 18.416], [2.921, 7.252, 13.74], [3.892, 10.37, 11.659], [9.268, 0.131, 16.093], [6.59, 5.058, 15.262], [6.32, 0.594, 16.219], [9.161, 8.352, 16.206], [9.891, 5.23, 17.291], [2.783, 1.71, 16.003], [0.134, 2.225, 15.23], [5.464, 9.741, 19.814]]}, "run_times": ["melt and quench of 2 cells with the learned potential PET-MAD, 64 runs (168 atoms): 2,034 to 7,077 s each on 4 vCPUs (AMD EPYC, Intel Xeon).", "r²SCAN relaxation, 127 runs (168 atoms): 129 to 1,223 s each on 16 vCPUs (AMD EPYC, Intel Xeon).", "HSE06 single point, 4 runs (168 atoms): 592 to 696 s each on 16 vCPUs (AMD EPYC, Intel Xeon)."]}